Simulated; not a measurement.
{"formula": "Cu2GeSe3", "space_group": "Imm2", "property": "core-level binding energy in X-ray photoemission", "of": {"line": "Ge 3d5/2"}, "method": {"name": "HSE06 without the valence electrons' spin–orbit coupling, with a core electron lifted to the Fermi level on one atom in a supercell of 48 atoms, and the valence electrons relaxed (ΔSCF)", "program": "dft", "known_error": "In our tests without moments, this calculation in HSE06 put 15 measured lines of elements past Ti too low by 0.4 to 2.8 eV, so only differences between one element's crystals should be set against measurements."}, "notes": ["The energies are the calculation's own, with no measured line to set their scale. In the supercell, the DFT code's search for a lower state of the electrons was off. Satellites, vibrations and surfaces are left out.", "The remaining notes are on the crystal's structure and ground state.", "r²SCAN puts Cu's and Ag's filled d levels too high, so such a compound's gap is typically 0.6 to 1.1 eV too narrow, and can close."], "values": {"binding_energy_from_the_fermi_level_eV": 30.15, "counted_from": "the Fermi level"}, "structure": {"cell": {"a": 3.986, "b": 11.727, "c": 5.537}, "sites": [["Cu", "4d", 0, 0.3327, 0], ["Ge", "2a", 0, 0, 0.0293], ["Se", "2b", 0, 0.5, 0.255], ["Se", "4d", 0, 0.1699, 0.2629]], "relaxed_in": "r²SCAN", "starting_structure": "a calculated one from the Materials Project"}, "ground_state": {"method": "r²SCAN", "program": "dft", "energy_above_hull_meV_per_atom": 12, "magnetic_order": "none"}, "notes_on_the_results": {"notes": ["The same calculation in plain r²SCAN gives 30.87 eV. Part of that difference is the core's own, and alike in all of the element's crystals."]}, "run_times": {"this_property": ["HSE06 single point (6 atoms, 192 k-points): 34 s on 16 vCPUs (AMD EPYC).", "HSE06 ΔSCF core-level binding energy from a ground state and a spin-polarised core-hole run (48 atoms, 36 k-points): 1.7 h on 32 vCPUs (Intel Xeon).", "r²SCAN single point (6 atoms, 288 k-points): 35 s on 4 vCPUs (AMD EPYC).", "r²SCAN ΔSCF core-level binding energy from a ground state and a spin-polarised core-hole run (48 atoms, 36 k-points): 7.2 min on 16 vCPUs (AMD EPYC).", "Together these used 58 vCPU-hours."]}}